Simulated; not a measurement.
{"formula": "C22H30CuN4O14S2", "space_group": "P-1", "property": "magnetic ordering temperature, exchange couplings and magnons", "method": {"name": "r²SCAN+rVV10 fit to collinear orders' energies, with a classical Monte Carlo", "program": "The DFT code and UppASD 6.0.2", "known_error": "Our tests had too few crystals with such spins to give its error."}, "notes": ["These values belong to the calculated collinear order, which may well not be the real one, and another order would have others.", "The couplings are from the energies of collinear orders, with the relaxed crystal held. 12 runs were made, in cells of up to 146 atoms. The k-meshes have 8 to 12 points.", "The remaining notes are on the crystal's structure and ground state.", "r²SCAN binds monovalent Cu in oxides too weakly against divalent Cu and the metal, by about 0.1 eV for each Cu atom in our test against measurement. So it makes Cu₂O unstable against CuO and Cu, though the real one is stable.", "Without a U, the gap in r²SCAN+rVV10 of a compound with moments on an open d shell can be several times too narrow.", "r²SCAN+rVV10 can choose the wrong magnetic order, or give one to a crystal that really has none."], "caution": "Some of these results are doubtful; see the notes after them.", "values": {"curie_temperature_K": null}, "structure": {"cell": {"a": 7.467, "b": 9.966, "c": 10.589, "alpha": 108.26, "beta": 109.55, "gamma": 101.4}, "sites": [["N", "2i", 0.1672, 0.2164, 0.0751], ["N", "2i", 0.2618, 0.9653, 0.074], ["H", "2i", -0.0054, 0.2299, 0.8839], ["H", "2i", 0.002, 0.6822, 0.3146], ["H", "2i", 0.0377, 0.6479, 0.6206], ["H", "2i", 0.1395, 0.5379, 0.6739], ["H", "2i", 0.1536, 0.3284, 0.6178], ["H", "2i", 0.174, 0.5005, 0.9696], ["H", "2i", 0.1651, 0.7797, 0.8801], ["H", "2i", 0.2585, 0.8924, 0.3841], ["H", "2i", 0.2742, 0.1465, 0.7726], ["H", "2i", 0.306, 0.9127, 0.6242], ["H", "2i", 0.3245, 0.6762, 0.6018], ["H", "2i", 0.3334, 0.7668, 0.4128], ["H", "2i", 0.4456, 0.6409, 0.2289], ["H", "2i", 0.4575, 0.6984, 0.9684], ["H", "2i", 0.5385, 0.4981, 0.38], ["Cu", "1a", 0, 0, 0], ["C", "2i", 0.1177, 0.2931, 0.9924], ["C", "2i", 0.2171, 0.445, 0.0421], ["C", "2i", 0.2835, 0.8431, 0.9903], ["C", "2i", 0.3213, 0.2881, 0.2097], ["C", "2i", 0.3685, 0.5211, 0.1841], ["C", "2i", 0.3889, 0.1988, 0.2988], ["C", "2i", 0.4037, 0.1145, 0.8177], ["C", "2i", 0.4093, 0.0541, 0.209], ["C", "2i", 0.4211, 0.4417, 0.2691], ["C", "2i", 0.4217, 0.984, 0.7336], ["C", "2i", 0.4486, 0.7992, 0.0403], ["O", "2i", 0.0152, 0.0468, 0.2378], ["O", "2i", 0.1325, 0.3795, 0.7035], ["O", "2i", 0.1664, 0.6334, 0.6617], ["O", "2i", 0.1788, 0.2942, 0.4434], ["O", "2i", 0.233, 0.7846, 0.3393], ["O", "2i", 0.2857, 0.0853, 0.4694], ["O", "2i", 0.4358, 0.7129, 0.5738], ["S", "2i", 0.1982, 0.1503, 0.3684]], "relaxed_in": "r²SCAN+rVV10", "starting_structure": "a measured one from the Crystallography Open Database"}, "ground_state": {"method": "r²SCAN+rVV10", "program": "dft", "energy_above_hull_meV_per_atom": 190, "magnetic_order": "ferromagnetic", "kind_of_order_is_decided_in_this_method": false}, "notes_on_the_results": {"notes": ["The fit is too poor for any of the figures below to be given as a value. Such a misfit comes from couplings of more than two spins, from orbitals that are filled differently in different orders, or from longer couplings than could be fitted.", "They are fitted to E = −Σ J e·e over pairs of unit vectors, so a positive J favours parallel spins. There are 3 couplings, out to 10.6 Å, which take in those of longer bonds. Of the couplings, 1 is too small to tell from none, and taken as none. The fit misses the energies by 0.00 meV per spin, where those energies span 0.01 meV per spin. The spins are Cu 1.0 μB, by the orders' net moments.", "No coupling reaches 0.01 meV, so its spins are as good as free, and there are no values.", "The remaining notes are on the crystal's structure and ground state.", "The magnetic order is undecided, since the lowest states are too close to rank with confidence. The spins lie 7.5 Å or more apart and hardly couple, so they would be paramagnetic at all but the lowest temperatures."]}, "run_times": {"this_property": ["r²SCAN+rVV10 single point, 12 runs (146 atoms, spin-polarised): from 25 s (12 k-points) to 73 s (8 k-points) on 16 vCPUs, summing to 9.2 min."]}}